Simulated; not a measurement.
{"formula": "Sr3TiV2O9", "space_group": "C2", "property": "electronic permittivity and Born charges", "method": {"name": "HSE06 perturbation theory, with the ions held, on the structure from r²SCAN+U (U = 1.4 eV on Ti and 1 eV on V), in its magnetic order", "program": "dft", "known_error": "In our tests of HSE06 on 15 magnetic insulators, beside four in which it gave no value or didn't finish, the electronic permittivity was typically 6% from the measured one, and no crystal's mean error was much over 10%, except in two compounds of Eu, whose values were 20 and 51% too high."}, "notes": ["The indices and the reflectance, at normal incidence, hold well below the gap and above the vibrations, and the polarisability is by Clausius and Mossotti's relation. A single permittivity is a mean over directions, and the single index and the reflectance follow from the mean electronic permittivity. The principal indices are listed lowest first, and the birefringence is their spread.", "Tensors have x along a and y in the plane of a and b, and a Born tensor is that of the atom at its site's listed position, with a row for each direction of the field. An element's sites are numbered in the structure's order.", "The structure's stability wasn't tested in HSE06.", "The remaining notes are on the crystal's structure and ground state.", "r²SCAN+U can choose the wrong magnetic order, or give one to a crystal that really has none.", "A U can give moments to a compound with one d electron that really has none, as it does the metal SrVO₃, and VO₂, whose ions really pair.", "With a U, an order of the d orbitals can distort a crystal far more than it really does."], "caution": "Some of these results are doubtful; see the notes after them.", "structure": {"cell": {"a": 9.55, "b": 5.457, "c": 6.714, "beta": 90.93}, "sites": [["Sr", "2a", 0, 0, 0], ["Sr", "4c", 0.1663, 0.5008, 0.3333], ["Ti", "2b", 0, 0.9963, 0.5], ["V", "4c", 0.1662, 0.5019, 0.8354], ["O", "2a", 0, 0.4944, 0], ["O", "4c", 0.0849, 0.7584, 0.6698], ["O", "4c", 0.088, 0.2653, 0.6681], ["O", "4c", 0.1639, 0.0075, 0.3325], ["O", "4c", 0.2491, 0.7303, 0.0007]], "relaxed_in": "r²SCAN+U (U = 1.4 eV on Ti and 1 eV on V)", "starting_structure": "a calculated one from the Alexandria database"}, "values": {"electronic_permittivity": 5.5, "refractive_index": 2.34, "principal_refractive_indices": [2.323, 2.347, 2.365], "birefringence": 0.042, "reflectance_below_the_gap": 0.162, "electronic_polarisability_Å3_per_formula_unit": 25.1, "electronic_permittivity_tensor": [[5.45, 0, 0.09], [0, 5.51, 0], [0.09, 0, 5.54]], "born_charges_e": [{"site": "Sr1", "mean": 2.54, "tensor": [[2.53, 0, -0.07], [0, 2.62, 0], [0.09, 0, 2.48]]}, {"site": "Sr2", "mean": 2.55, "tensor": [[2.54, -0.08, 0.08], [-0.08, 2.52, 0.2], [-0.01, -0.13, 2.6]]}, {"site": "Ti", "mean": 6.99, "tensor": [[6.95, 0, 0.07], [0, 6.85, 0], [0.11, 0, 7.18]]}, {"site": "V", "mean": 6.48, "tensor": [[6.27, 0.52, 0.39], [0.54, 6.66, 0.82], [0.37, 0.7, 6.51]]}, {"site": "O1", "mean": -2.89, "tensor": [[-4.13, 0, 1.62], [0, -1.75, 0], [1.52, 0, -2.8]]}, {"site": "O2", "mean": -3.01, "tensor": [[-2.36, 1.01, -0.93], [1.0, -3.58, 1.48], [-0.92, 1.47, -3.08]]}, {"site": "O3", "mean": -3.27, "tensor": [[-2.56, -1.04, -0.93], [-1.08, -3.89, -1.57], [-0.99, -1.61, -3.37]]}, {"site": "O4", "mean": -3.02, "tensor": [[-4.12, 0, 1.54], [-0.05, -1.9, 0.05], [1.59, 0.03, -3.03]]}, {"site": "O5", "mean": -3.05, "tensor": [[-2.44, -1.07, -0.96], [-1.05, -3.66, -1.51], [-0.9, -1.43, -3.06]]}]}, "ground_state": {"method": "r²SCAN+U", "program": "dft", "energy_above_hull_meV_per_atom": 1, "magnetic_order": "antiferromagnetic"}, "notes_on_the_results": {"notes": ["Where the gap without exact exchange is narrow or closed, as it is here, HSE06's electronic permittivity can be far off.", "The remaining notes are on the crystal's structure and ground state.", "The crystal's relaxation began in space group P-3m1 with 15 atoms in the primitive cell, and didn't keep that symmetry."]}, "run_times": {"this_property": ["HSE06 single point (30 atoms, 24 k-points, spin-polarised): 8.7 min on 16 vCPUs (Intel Xeon).", "HSE06 DFPT permittivity and Born charges with their ground state (30 atoms, 24 k-points, further k-points of its own for the field's response, spin-polarised): 22 min on 32 vCPUs (Intel Xeon).", "Together these used 14 vCPU-hours."]}}